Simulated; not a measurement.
{"subject": "A step of wet etching: the Si–N bond of Si(OH)₃–NHSiH₃, attacked in water by F⁻, with 1 further water molecule", "context": "The cluster is a free molecule that stands for one site of silicon nitride, with no lattice to hold it. The etchant is met in ammonium fluoride and buffered HF. Clusters and etchants are crossed systematically, so this needn't be a workable etch, and one step's rate isn't a film's etch rate.", "cluster_smiles": "O[Si:1](O)(O)[NH:2][SiH3]", "etchant_smiles": "[F-:3]", "numbered_atoms": "1 is the centre, 2 leaves it, and 3 or an atom like it attacks. Protons on N, O, S and halogens are free to move, so the names are of the starting forms.", "total_charge": -1, "method": {"search": "A learned potential (OrbMol-v2), with a correction for the solvent that we fitted to DFT, searched at random for the complexes, intermediates and saddles, with protons passing directly or by way of the other molecules. It kept only paths on which the named etchant breaks the named bond, though a water may bind the centre too, and which leave the cluster's other bonds whole. So an attack by another of the molecules, on another bond or on a capping group may be faster. Most of that search ran on a quicker network that we taught to copy the potential, which then refined the lowest. All structures are closed shells, so no path by way of radicals, or of the solid's own electrons and holes, was searched.", "structures_and_vibrations": "B3LYP-D4 in PySCF, in a C-PCM continuum of water with SMD's radii (but at least 2 Å for metals), then converged the lowest candidates, followed each saddle downhill to both its ends by relaxations in short steps, and gave the vibrations, by differences of its forces. Its basis is def2-SVP on H to F, and def2-TZVP on heavier atoms without the main groups' f functions, with diffuse functions on N, chalcogens and halogens. Every structure, vibration and energy here is from DFT or beyond. ", "energies": "Final energies are single points by PySCF, in the def2-TZVPD basis with density fitting, in SMD's continuum of water at 25 °C, with SMD18's radii for Br and I and at least 2 Å for each metal. Elements past Kr have def2's scalar-relativistic core potentials, and there is no other relativity, no spin–orbit coupling and no counterpoise correction. The second continuum is C-PCM, with 1.2 times the van der Waals radii (1.32 Å for H, and at least 2.4 Å for metals) and no surface tensions. The values in a vacuum are on the same structures. There most ions with two or more negative charges don't bind their last electrons, which only the basis holds in. CCSD(T) is a composite estimate of its basis limit in a vacuum, with ωB97M-V's solvation energy added: Hartree–Fock in quadruple zeta, MP2's correlation extrapolated from triple and quadruple zeta (both by PySCF), and Psi4's DLPNO-CCSD(T) less its local MP2 in triple zeta, with its normal cut-offs, but for a tight one on pairs and looser ones on triples. The bases are jun-cc-pV(n+d)Z for H, B to F and Al to Cl, cc-pwCVnZ for the d block, and aug-cc-pwCVnZ less its highest diffuse shell for the heavier p block, with core potentials from Cu on. The d block's outer cores and the heavier p block's d shells are correlated, and other cores are frozen. On 14 small reactions of ours, the local approximation was 0.014 eV (0.6% of their mean size) from canonical CCSD(T) on average, and at most 0.04 eV (3%), and bound every complex a little too weakly.", "charges_and_bond_orders": "Charges, Wiberg's bond orders (both in intrinsic atomic orbitals) and frontier levels are ωB97M-V's in SMD. Atoms are numbered by their lines in that point's own structure, and angles are in degrees.", "free_energies": "A free energy adds to each method's energy the zero-point and thermal terms of a rigid rotor and harmonic oscillator, with Grimme's free-rotor entropy for soft modes, at 1 mol/L. Each state is the lowest arrangement that was found for it, with no symmetry number or entropy of conformers, so values are for one bond. Changes of conformer and of hydrogen bonds, the moves of protons away from an intermediate's centre or within the reactants' and products' complexes, and a metal's uptake of water are all taken to be fast.", "barriers_and_rates": "The barrier is the largest rise in free energy along the path, from the separate reactants, their complex, or any intermediate that is reached before that rise's top. B3LYP-D4, with estimated thermal terms, judges which minima off the path are so reached. But where such a minimum seemed deep enough to raise the barrier, and its way in lay within about 30 kJ/mol of that top, ωB97M-V at 25 °C settles it for all methods. Every method's barrier is along the path that is lowest by ωB97M-V, which needn't be its own lowest. Rates are Eyring's, with no tunnelling or recrossing. The continuum is that of pure water at 25 °C at every temperature, which is a rough stand-in for a hot or concentrated bath, and its own entropy is counted in the energy. Bringing molecules together costs a gas's entropy here, so a barrier from the separate reactants probably grows too fast with temperature, by roughly 15 kJ/mol in 100 K, and these rates give no reliable activation energy."}, "known_errors": "These calculations missed their check against measurements, in every method. On 31 measured rates of molecules in water, ωB97M-V's barriers are 13 kJ/mol (17%) off on average, which is over a hundredfold in rate. It orders 49 of 53 clearly different pairs of molecules' rates rightly, but its differences are about as far off as the measured ones are large. Against 19 etch rates of Si, Ge and their compounds, each taken as one site's barrier, it's 27 kJ/mol (30%) off, and orders only 16 of 21 clear pairs rightly, so it doesn't predict selectivities. Its 22 activation energies are 30 kJ/mol (51%) too low on average. No molecule tested an oxidation, fluoride's attack on Si, or any bond of Si or Ge but Si–O, and nothing tested HfO₂, ZrO₂, a low-k film or any III–V compound but AlN. For Si–N bonds, ωB97M-V's barriers are 38 kJ/mol (40%) too low on average against six etch rates of silicon nitride, and they wrongly make it faster than silica in dilute HF. The continuum alone hydrates a small ion too weakly, so with few waters the separate reactants lie too high, by tens of kJ/mol where there are none, and the levels above them are too low. The barrier can still be much higher, with so little water to carry a proton or hydrate the group that leaves. In our own tests, three new searches in place of the one, with an earlier and less thorough way of following them up, moved 102 barriers by 4 kJ/mol (6%) on average, 13 of them by over 10, and by at most 26. Converging and vibrating the structures again in a triple-zeta basis on every atom moved 21 smaller cases' barriers by 1.2 kJ/mol (1.4%) on average, and by at most 4. The forces leave out the grid's response. Adding it, on a finer grid, moved 34 structures' free energies by 0.3 kJ/mol on average (0.4% of a typical barrier), and by at most 3.", "separate_reactants": {"about": "The zero of every level is the cluster alone at 1 mol/L, and the etchant together with its waters at 1 mol/L, each in the continuum.", "cluster": {"centre": "Si2", "centre's_charge": 1.91, "centre's_neighbours": [{"atoms": "Si2–N5", "group": "NH(Si), which leaves", "length_ang": 1.702, "bond_order": 0.78, "charge": -1.22, "hydrogen_bonds_accepted": 0}, {"atoms": "Si2–O1", "group": "OH", "length_ang": 1.643, "bond_order": 0.74, "charge": -0.91, "hydrogen_bonds_accepted": 0, "angle_from_the_leaving_atom": 114}, {"atoms": "Si2–O3", "group": "OH", "length_ang": 1.643, "bond_order": 0.74, "charge": -0.91, "hydrogen_bonds_accepted": 0, "angle_from_the_leaving_atom": 103}, {"atoms": "Si2–O4", "group": "OH", "length_ang": 1.643, "bond_order": 0.74, "charge": -0.91, "hydrogen_bonds_accepted": 0, "angle_from_the_leaving_atom": 115}], "highest_filled_eV": -9.897, "lowest_empty_eV": 0.642}, "etchant_with_its_waters": {"molecules": "F⁻ + H₂O", "highest_filled_eV": -10.599}}, "mechanism": "associative: the centre takes a new group, and the bond breaks afterwards", "lowest_path_found": [{"point": "the reactants' complex", "molecules": "Si₂H₇NO₃ + F⁻ + H₂O", "free_energy_at_25_C_kJ_per_mol": {"ωB97M-V": -13.4, "PBE0-D3(BJ)": -17.8, "r²SCAN-D4": -22.9, "LC-ωPBE-D3(BJ)": -9.9, "CCSD(T)": -13.2, "ωB97M-V in C-PCM": -17.0}, "energy_without_thermal_terms_by_ωB97M-V_kJ_per_mol": -61.1, "centre": "Si2", "centre's_charge": 1.89, "centre's_neighbours": [{"atoms": "Si2–N5", "group": "NH(Si), which leaves", "length_ang": 1.717, "bond_order": 0.75, "charge": -1.22, "hydrogen_bonds_accepted": 0}, {"atoms": "Si2–O1", "group": "OH", "length_ang": 1.64, "bond_order": 0.76, "charge": -0.95, "hydrogen_bonds_accepted": 0, "angle_from_the_leaving_atom": 113}, {"atoms": "Si2–O3", "group": "OH", "length_ang": 1.629, "bond_order": 0.77, "charge": -0.98, "hydrogen_bonds_accepted": 0, "angle_from_the_leaving_atom": 107}, {"atoms": "Si2–O4", "group": "OH", "length_ang": 1.651, "bond_order": 0.73, "charge": -0.92, "hydrogen_bonds_accepted": 0, "angle_from_the_leaving_atom": 112}]}, {"point": "saddle 1", "what": "Between the two ends of its descents, Si2–F7 forms.", "unstable_mode_per_cm": "141i", "that_mode_mostly_changes": ["Si2–F7"], "free_energy_at_25_C_kJ_per_mol": {"ωB97M-V": 2.4, "PBE0-D3(BJ)": 10.3, "r²SCAN-D4": -0.8, "LC-ωPBE-D3(BJ)": 13.3, "CCSD(T)": 6.2, "ωB97M-V in C-PCM": 3.2}, "energy_without_thermal_terms_by_ωB97M-V_kJ_per_mol": -53.0, "centre": "Si2", "centre's_charge": 1.87, "centre's_neighbours": [{"atoms": "Si2–N5", "group": "NH(Si), which leaves", "length_ang": 1.714, "bond_order": 0.76, "charge": -1.2, "hydrogen_bonds_accepted": 0}, {"atoms": "Si2–O1", "group": "OH", "length_ang": 1.68, "bond_order": 0.67, "charge": -0.94, "hydrogen_bonds_accepted": 0, "angle_from_the_leaving_atom": 99}, {"atoms": "Si2–O3", "group": "OH", "length_ang": 1.666, "bond_order": 0.71, "charge": -0.93, "hydrogen_bonds_accepted": 0, "angle_from_the_leaving_atom": 119}, {"atoms": "Si2–O4", "group": "OH", "length_ang": 1.658, "bond_order": 0.73, "charge": -0.93, "hydrogen_bonds_accepted": 0, "angle_from_the_leaving_atom": 118}, {"atoms": "Si2–F7", "group": "F", "length_ang": 2.276, "bond_order": 0.17, "charge": -0.68, "hydrogen_bonds_accepted": 1, "angle_from_the_leaving_atom": 78}]}, {"point": "intermediate 1", "what": "an adduct", "molecules": "Si₂H₇NO₃F⁻ + H₂O", "free_energy_at_25_C_kJ_per_mol": {"ωB97M-V": -13.8, "PBE0-D3(BJ)": -6.6, "r²SCAN-D4": -16.3, "LC-ωPBE-D3(BJ)": -4.6, "CCSD(T)": -15.7, "ωB97M-V in C-PCM": -11.9}, "energy_without_thermal_terms_by_ωB97M-V_kJ_per_mol": -67.8, "centre": "Si2", "centre's_charge": 1.86, "centre's_neighbours": [{"atoms": "Si2–N5", "group": "NH(Si), which leaves", "length_ang": 1.739, "bond_order": 0.72, "charge": -1.19, "hydrogen_bonds_accepted": 0}, {"atoms": "Si2–O1", "group": "OH", "length_ang": 1.694, "bond_order": 0.68, "charge": -0.94, "hydrogen_bonds_accepted": 0, "angle_from_the_leaving_atom": 122}, {"atoms": "Si2–O3", "group": "OH", "length_ang": 1.754, "bond_order": 0.55, "charge": -0.91, "hydrogen_bonds_accepted": 1, "angle_from_the_leaving_atom": 91}, {"atoms": "Si2–O4", "group": "OH", "length_ang": 1.694, "bond_order": 0.68, "charge": -0.94, "hydrogen_bonds_accepted": 0, "angle_from_the_leaving_atom": 122}, {"atoms": "Si2–F7", "group": "F", "length_ang": 1.788, "bond_order": 0.42, "charge": -0.66, "hydrogen_bonds_accepted": 0, "angle_from_the_leaving_atom": 87}], "imaginary_modes_counted_as_real_per_cm": ["54i"]}, {"point": "saddle 2", "what": "Between the two ends of its descents, H17 moves from O8 to N5.", "unstable_mode_per_cm": "720i", "that_mode_mostly_changes": ["O8–H17", "N5–H17"], "free_energy_at_25_C_kJ_per_mol": {"ωB97M-V": 32.2, "PBE0-D3(BJ)": 29.3, "r²SCAN-D4": 17.1, "LC-ωPBE-D3(BJ)": 36.8, "CCSD(T)": 31.7, "ωB97M-V in C-PCM": 35.8}, "energy_without_thermal_terms_by_ωB97M-V_kJ_per_mol": -19.3, "note": "By ωB97M-V, with the thermal terms, it lies under a neighbouring minimum, and so is no barrier from that side.", "centre": "Si2", "centre's_charge": 1.88, "centre's_neighbours": [{"atoms": "Si2–N5", "group": "NH₂(Si), which leaves", "length_ang": 1.934, "bond_order": 0.47, "charge": -1.04, "hydrogen_bonds_accepted": 0}, {"atoms": "Si2–O1", "group": "OH", "length_ang": 1.666, "bond_order": 0.73, "charge": -0.96, "hydrogen_bonds_accepted": 0, "angle_from_the_leaving_atom": 93}, {"atoms": "Si2–O3", "group": "OH", "length_ang": 1.685, "bond_order": 0.69, "charge": -0.93, "hydrogen_bonds_accepted": 0, "angle_from_the_leaving_atom": 88}, {"atoms": "Si2–O4", "group": "OH", "length_ang": 1.682, "bond_order": 0.68, "charge": -0.92, "hydrogen_bonds_accepted": 0, "angle_from_the_leaving_atom": 88}, {"atoms": "Si2–F7", "group": "F", "length_ang": 1.734, "bond_order": 0.48, "charge": -0.66, "hydrogen_bonds_accepted": 0, "angle_from_the_leaving_atom": 177}], "other_changing_bonds": [{"atoms": "N5–H17", "length_ang": 1.202, "bond_order": 0.53}, {"atoms": "O8–H17", "length_ang": 1.332, "bond_order": 0.33}]}, {"point": "intermediate 2", "what": "an adduct", "molecules": "Si₂H₈NO₃F + OH⁻", "free_energy_at_25_C_kJ_per_mol": {"ωB97M-V": 33.9, "PBE0-D3(BJ)": 34.4, "r²SCAN-D4": 23.5, "LC-ωPBE-D3(BJ)": 40.1, "CCSD(T)": 33.7, "ωB97M-V in C-PCM": 41.2}, "energy_without_thermal_terms_by_ωB97M-V_kJ_per_mol": -24.5, "centre": "Si2", "centre's_charge": 1.89, "centre's_neighbours": [{"atoms": "Si2–N5", "group": "NH₂(Si), which leaves", "length_ang": 2.002, "bond_order": 0.4, "charge": -0.98, "hydrogen_bonds_accepted": 0}, {"atoms": "Si2–O1", "group": "OH", "length_ang": 1.681, "bond_order": 0.69, "charge": -0.93, "hydrogen_bonds_accepted": 0, "angle_from_the_leaving_atom": 86}, {"atoms": "Si2–O3", "group": "OH", "length_ang": 1.647, "bond_order": 0.77, "charge": -0.98, "hydrogen_bonds_accepted": 0, "angle_from_the_leaving_atom": 91}, {"atoms": "Si2–O4", "group": "OH", "length_ang": 1.678, "bond_order": 0.68, "charge": -0.92, "hydrogen_bonds_accepted": 0, "angle_from_the_leaving_atom": 86}, {"atoms": "Si2–F7", "group": "F", "length_ang": 1.718, "bond_order": 0.5, "charge": -0.66, "hydrogen_bonds_accepted": 0, "angle_from_the_leaving_atom": 176}]}, {"point": "saddle 3", "what": "Between the two ends of its descents, Si2–N5 breaks and H16 moves from O3 to O8.", "unstable_mode_per_cm": "588i", "that_mode_mostly_changes": ["O8–H16", "O3–H16"], "free_energy_at_25_C_kJ_per_mol": {"ωB97M-V": 28.7, "PBE0-D3(BJ)": 28.5, "r²SCAN-D4": 16.2, "LC-ωPBE-D3(BJ)": 34.4, "CCSD(T)": 30.5, "ωB97M-V in C-PCM": 36.2}, "energy_without_thermal_terms_by_ωB97M-V_kJ_per_mol": -21.3, "note": "By ωB97M-V, with the thermal terms, it lies under a neighbouring minimum, and so is no barrier from that side.", "centre": "Si2", "centre's_charge": 1.88, "centre's_neighbours": [{"atoms": "Si2–N5", "group": "NH₂(Si), which leaves", "length_ang": 2.049, "bond_order": 0.36, "charge": -0.97, "hydrogen_bonds_accepted": 0}, {"atoms": "Si2–O1", "group": "OH", "length_ang": 1.684, "bond_order": 0.68, "charge": -0.94, "hydrogen_bonds_accepted": 0, "angle_from_the_leaving_atom": 84}, {"atoms": "Si2–O3", "group": "OH", "length_ang": 1.625, "bond_order": 0.84, "charge": -1.04, "hydrogen_bonds_accepted": 0, "angle_from_the_leaving_atom": 91}, {"atoms": "Si2–O4", "group": "OH", "length_ang": 1.682, "bond_order": 0.67, "charge": -0.92, "hydrogen_bonds_accepted": 0, "angle_from_the_leaving_atom": 85}, {"atoms": "Si2–F7", "group": "F", "length_ang": 1.723, "bond_order": 0.5, "charge": -0.66, "hydrogen_bonds_accepted": 0, "angle_from_the_leaving_atom": 174}], "other_changing_bonds": [{"atoms": "O3–H16", "length_ang": 1.145, "bond_order": 0.49}, {"atoms": "O8–H16", "length_ang": 1.29, "bond_order": 0.37}]}, {"point": "the products' complex", "molecules": "SiH₂O₃F⁻ + SiH₅N + H₂O", "free_energy_at_25_C_kJ_per_mol": {"ωB97M-V": -26.4, "PBE0-D3(BJ)": -27.7, "r²SCAN-D4": -36.8, "LC-ωPBE-D3(BJ)": -16.3, "CCSD(T)": -30.7, "ωB97M-V in C-PCM": -22.0}, "energy_without_thermal_terms_by_ωB97M-V_kJ_per_mol": -74.1, "centre": "Si2", "centre's_charge": 1.91, "centre's_neighbours": [{"atoms": "Si2–N5", "group": "NH₂(Si), which leaves", "length_ang": 3.686, "bond_order": 0, "charge": -1.01, "hydrogen_bonds_accepted": 1}, {"atoms": "Si2–O1", "group": "OH", "length_ang": 1.641, "bond_order": 0.73, "charge": -0.96, "hydrogen_bonds_accepted": 0}, {"atoms": "Si2–O3", "group": "OH", "length_ang": 1.664, "bond_order": 0.69, "charge": -0.94, "hydrogen_bonds_accepted": 0}, {"atoms": "Si2–O4", "group": "O", "length_ang": 1.57, "bond_order": 1.05, "charge": -1.16, "hydrogen_bonds_accepted": 1}, {"atoms": "Si2–F7", "group": "F", "length_ang": 1.64, "bond_order": 0.57, "charge": -0.62, "hydrogen_bonds_accepted": 0}]}], "barrier": {"at_25_C_kJ_per_mol": {"ωB97M-V": 47.7, "PBE0-D3(BJ)": 52.1, "r²SCAN-D4": 46.4, "LC-ωPBE-D3(BJ)": 50.0, "CCSD(T)": 49.4, "ωB97M-V in C-PCM": 58.2}, "range_over_the_methods_kJ_per_mol": 11.8, "that_range_as_percent_of_ωB97M-V's_barrier": 25, "by_ωB97M-V_it_runs": "from intermediate 1 to intermediate 2", "its_parts_by_ωB97M-V_kJ_per_mol": {"energy_in_a_vacuum": 75.0, "the_continuum": -31.6, "zero_point_energy": 0.4, "thermal_enthalpy": -3.0, "minus_T_times_entropy": 6.9}, "the_same_rise_by_the_structures'_B3LYP-D4_kJ_per_mol": 44.2}, "rates": [{"celsius": 25, "barrier_by_ωB97M-V_kJ_per_mol": 47.7, "log10_of_the_rate_per_second_with_1_mol_per_L_of_etchant": {"ωB97M-V": 4.4, "PBE0-D3(BJ)": 3.7, "r²SCAN-D4": 4.7, "LC-ωPBE-D3(BJ)": 4.0, "CCSD(T)": 4.1, "ωB97M-V in C-PCM": 2.6}, "log10_of_the_dilute_rate_constant_from_the_separate_reactants_by_ωB97M-V_L_per_mol_s": 6.9}, {"celsius": 80, "barrier_by_ωB97M-V_kJ_per_mol": 48.5, "log10_of_the_rate_per_second_with_1_mol_per_L_of_etchant": {"ωB97M-V": 5.7, "PBE0-D3(BJ)": 5.0, "r²SCAN-D4": 5.8, "LC-ωPBE-D3(BJ)": 5.3, "CCSD(T)": 5.4, "ωB97M-V in C-PCM": 4.1}}], "net_reaction": {"about": "That bond's reaction with the neutral reagent, between separate molecules in the continuum with no explicit water, each at 1 mol/L but for water, which is pure. Against eight measured equilibria, ωB97M-V's net reactions are 28 kJ/mol (109%) too favourable for the four in which HF replaces a borate's OH, and 6 (47%) off on average for the rest. Against the NBS tables (Wagman et al., J. Phys. Chem. Ref. Data 11, Suppl. 2, 1982), ωB97M-V in SMD hydrates a lone HF 14 kJ/mol (43%) too weakly, and a water 4 kJ/mol (16%) too strongly, which by itself makes the side with HF too high.", "smiles": "F + O[Si](O)(O)N[SiH3] >> N[SiH3] + O[Si](O)(O)F", "free_energy_at_25_C_kJ_per_mol": {"ωB97M-V": -71.6, "PBE0-D3(BJ)": -68.0, "r²SCAN-D4": -76.7, "LC-ωPBE-D3(BJ)": -66.6, "CCSD(T)": -71.5, "ωB97M-V in C-PCM": -73.3}, "energy_without_thermal_terms_by_ωB97M-V_kJ_per_mol": -62.4}, "other_saddles_or_held_points": {"about": "These are the structures' own B3LYP-D4 energies, with no thermal terms, above the reactants' complex. None is on the paths above.", "list": [{"between": ["the products' complex", "an adduct"], "is_a_saddle": true, "energy_kJ_per_mol": 49.9, "changing_bonds_ang": ["Si–N 2.34"]}, {"between": ["intermediate 2", "an adduct"], "is_a_saddle": true, "energy_kJ_per_mol": 60.9, "changing_bonds_ang": ["O–H 1.15", "O–H 1.29"]}, {"between": ["the products' complex", "intermediate 1"], "is_a_saddle": true, "energy_kJ_per_mol": 82.0, "changing_bonds_ang": ["Si–N 2.02", "N–H 1.19", "O–H 1.34"]}]}, "starts_in_the_search": 12240, "series": ["Si–NHSiH₃, with NH₂ or OH on the centre, in which what changes is the number of OH groups on the centre", "Si–NHSiH₃, with OH or F on the centre, in which what changes is the number of F groups on the centre", "Si(OH)–NHSiH₃, with OH or NHSiH₃ on the centre, in which what changes is the number of NHSiH₃ groups on the centre", "Si(OH)₃ bound to N, in which what changes is the group that leaves", "Si(OH)₃ bound to SiH₃ through a bridge, in which what changes is the bridge", "Si(OH)₃–NHSiH₃ with each etchant"], "structures_ang": {"the separate cluster": ["O 0.000 -0.064 -2.437", "Si -0.489 0.270 -0.905", "O 0.130 1.678 -0.326", "O -2.114 0.338 -1.137", "N 0.019 -0.865 0.258", "Si 0.918 -0.615 1.723", "H 0.947 -0.204 -2.588", "H -0.049 2.507 -0.793", "H -2.675 0.465 -0.358", "H -0.240 -1.836 0.075", "H 2.266 -0.049 1.460", "H 1.068 -1.937 2.377", "H 0.219 0.311 2.650"], "the reactants' complex": ["O 0.091 1.576 -1.393", "Si 1.010 0.524 -0.534", "O 0.970 0.802 1.071", "O 2.519 0.823 -1.133", "N 0.548 -1.113 -0.765", "Si 0.183 -2.295 0.446", "F -1.223 1.452 2.036", "O -2.325 1.881 -0.216", "H -0.838 1.698 -1.061", "H 0.074 1.065 1.501", "H 3.209 0.172 -0.940", "H 0.481 -1.442 -1.729", "H 1.331 -2.545 1.357", "H -0.158 -3.561 -0.248", "H -0.968 -1.895 1.298", "H -2.935 1.152 -0.402", "H -1.969 1.705 0.713"], "saddle 1": ["O 0.493 1.840 2.148", "Si 0.424 1.006 0.691", "O 1.855 1.507 0.002", "O -0.917 1.702 0.009", "N 0.296 -0.592 1.299", "Si 0.190 -2.081 0.432", "F 0.471 -0.244 -1.211", "O -1.643 0.411 -2.469", "H 0.560 2.802 2.080", "H 1.971 1.073 -0.859", "H -1.234 1.341 -0.842", "H 0.247 -0.666 2.315", "H -1.007 -2.259 -0.428", "H 0.028 -3.101 1.519", "H 1.407 -2.510 -0.302", "H -2.333 -0.247 -2.301", "H -0.808 0.019 -2.082"], "intermediate 1": ["O -1.565 -0.359 -1.460", "Si -0.173 0.405 -0.872", "O 0.838 -0.949 -1.342", "O 0.615 1.437 -1.961", "N 0.323 0.255 0.788", "Si -0.202 1.203 2.122", "F -1.189 1.783 -0.356", "O 0.586 -3.290 -0.026", "H -2.358 0.184 -1.348", "H 0.817 -1.134 -2.290", "H 0.242 2.330 -1.954", "H 0.989 -0.486 0.999", "H 0.492 0.675 3.331", "H -1.663 1.122 2.395", "H 0.143 2.647 2.024", "H 1.419 -3.400 0.456", "H 0.686 -2.424 -0.506"], "saddle 2": ["O 0.080 0.377 2.108", "Si -0.116 -0.834 0.981", "O 1.174 -1.854 0.611", "O -1.591 -0.980 0.187", "N 0.462 0.305 -0.472", "Si -0.276 0.152 -2.066", "F -0.638 -1.924 2.225", "O 0.215 2.579 0.595", "H 0.199 1.283 1.711", "H 1.217 -2.627 1.192", "H -2.225 -1.556 0.638", "H 1.478 0.195 -0.558", "H -0.403 -1.258 -2.503", "H -1.596 0.818 -2.075", "H 0.605 0.852 -3.038", "H 1.064 3.039 0.533", "H 0.351 1.433 -0.069"], "intermediate 2": ["O -0.282 -0.378 -2.229", "Si -0.605 0.650 -0.940", "O -2.038 0.560 -0.134", "O 0.615 1.630 -0.335", "N 0.178 -0.793 0.207", "Si 1.919 -0.751 0.581", "F -1.174 1.881 -1.996", "O -1.758 -0.644 2.107", "H -0.524 0.002 -3.086", "H -0.061 -1.682 -0.247", "H 0.631 2.521 -0.714", "H -0.411 -0.787 1.096", "H 2.311 -2.101 1.059", "H 2.696 -0.434 -0.634", "H 2.156 0.227 1.660", "H -2.008 0.095 0.788", "H -1.644 0.005 2.817"], "saddle 3": ["O -0.251 -0.358 -2.214", "Si -0.623 0.655 -0.922", "O -2.029 0.509 -0.122", "O 0.600 1.626 -0.297", "N 0.218 -0.825 0.219", "Si 1.967 -0.761 0.551", "F -1.165 1.899 -1.983", "O -1.925 -0.578 2.052", "H -0.478 0.031 -3.071", "H -0.028 -1.707 -0.242", "H 0.613 2.520 -0.667", "H -0.344 -0.824 1.100", "H 2.401 -2.106 1.008", "H 2.702 -0.422 -0.684", "H 2.216 0.214 1.630", "H -2.019 0.019 0.912", "H -1.857 0.109 2.730"], "the products' complex": ["O -1.020 0.583 -1.493", "Si -1.479 -0.964 -1.193", "O -0.407 -1.916 -2.037", "O -1.699 -1.389 0.302", "N 0.820 1.449 0.383", "Si 2.292 0.535 0.225", "F -2.865 -1.071 -2.064", "O -1.049 0.102 2.354", "H -0.340 0.954 -0.860", "H -0.369 -2.846 -1.772", "H 0.231 1.193 1.189", "H 0.913 2.466 0.348", "H 1.923 -0.901 0.216", "H 2.932 0.904 -1.061", "H 3.282 0.757 1.314", "H -1.323 -0.460 1.559", "H -1.841 0.605 2.590"]}, "run_times": ["search by a learned potential (OrbMol-v2) plus a model of solvation, 2 runs (13 to 17 atoms): 157 to 921 s each on 16 vCPUs (AMD EPYC).", "convergence of saddles, with the descents to their ends, by B3LYP-D4 in C-PCM water, in PySCF, 6 runs (17 atoms): 244 to 335 s each on 8 vCPUs (AMD EPYC, Intel Xeon).", "relaxation of the lowest candidates by B3LYP-D4 in C-PCM water, in PySCF, 5 runs (17 atoms): 31 to 327 s each on 8 vCPUs (AMD EPYC, Intel Xeon).", "vibrations by B3LYP-D4 in C-PCM water, in PySCF, 7 runs (17 atoms): 180 to 368 s each on 16 vCPUs (AMD EPYC, Intel Xeon).", "def2-TZVPD single points in PySCF, in four functionals in SMD water, and in ωB97M-V also in C-PCM and a vacuum, 14 runs (2 to 17 atoms): 11 to 357 s each on 4 vCPUs (AMD EPYC, Intel Xeon).", "relaxation of the lowest candidates by B3LYP-D4 in C-PCM water, in PySCF, 5 runs (2 to 13 atoms): 12 to 172 s each on 4 vCPUs (AMD EPYC).", "vibrations by B3LYP-D4 in C-PCM water, in PySCF, 5 runs (2 to 13 atoms): 7 to 272 s each on 4 vCPUs (AMD EPYC).", "search by a learned potential (OrbMol-v2) plus a model of solvation, 4 runs (2 to 8 atoms): 11 to 142 s each on 4 vCPUs (AMD EPYC)."]}